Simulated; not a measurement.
{"formula": "Gd11Y5O24", "space_group": "C2", "property": "electric field gradients and quadrupole couplings", "method": {"name": "r²SCAN", "program": "dft", "known_error": "In our tests on 74 crystals, none a known magnet or with a U, 83 quadrupole couplings lay typically 10% from the measured ones, but small ones can be far off, and in four salts with nearly degenerate d orbitals Fe's Mössbauer splittings were mostly 1.6 to 3 times too large."}, "notes": ["The gradients are for atoms at rest. Vzz is the tensor's principal value of largest size. A coupling is the size of eQVzz/h, for the isotope's tabulated quadrupole moment Q (Stone, IAEA, INDC(NDS)-0833, 2021). A site's number counts its element's sites in the structure's order.", "Spin–orbit coupling is left out, which can move the gradients at and beside Gd. In our tests it moved some heavy elements' by next to nothing, and Bi's in Bi₂Se₃ by over half.", "The gradients are those of the magnetic state, whose order, uneven filling of the orbitals or slight distortion can give a site a gradient or an asymmetry that the structure's symmetry forbids. Where it makes a site's atoms differ, the largest is given. An NQR line leaves out the hyperfine field of that order, which would split it.", "The remaining notes are on the crystal's structure and ground state.", "The gap in r²SCAN is typically 20 to 30% too narrow, by our tests.", "r²SCAN can choose the wrong magnetic order, or give one to a crystal that really has none."], "structure": {"cell": {"a": 15.182, "b": 10.738, "c": 10.741, "beta": 134.95}, "sites": [["Gd", "2a", 0, -0.0003, 0], ["Gd", "2a", 0, 0.5, 0], ["Gd", "2b", 0, 0.4355, 0.5], ["Gd", "4c", 0.2173, 0.9673, 0.4679], ["Gd", "4c", 0.2181, 0.4677, 0.9682], ["Gd", "4c", 0.2495, 0.217, 0.7171], ["Gd", "4c", 0.2498, 0.7182, 0.7816], ["Y", "2b", 0, 0.9346, 0.5], ["Y", "4c", 0.0005, 0.217, 0.7499], ["Y", "4c", -0.0002, 0.7181, 0.2502], ["O", "4c", 0.0962, 0.0871, 0.4871], ["O", "4c", 0.0976, 0.3463, 0.9868], ["O", "4c", 0.0978, 0.5892, 0.7084], ["O", "4c", 0.0978, 0.8463, 0.2086], ["O", "4c", 0.1279, 0.8588, 0.7786], ["O", "4c", 0.1288, 0.0783, 0.9769], ["O", "4c", 0.1287, 0.3563, 0.4761], ["O", "4c", 0.1288, 0.5782, 0.2814], ["O", "4c", 0.1375, 0.816, 0.5175], ["O", "4c", 0.1394, 0.6204, 0.0179], ["O", "4c", 0.1396, 0.1202, 0.2616], ["O", "4c", 0.1396, 0.3155, 0.7608]], "relaxed_in": "r²SCAN", "starting_structure": "a guess, made by putting other elements into another crystal's structure, and relaxing or resizing it with learned potentials"}, "values": {"sites": {"Gd1": {"Vzz_1e21_V_per_m2": -13.3, "asymmetry": 0.51, "isotope": "155Gd", "quadrupole_coupling_size_MHz": 409, "highest_NQR_line_MHz": 213}, "Gd2": {"Vzz_1e21_V_per_m2": -13.9, "asymmetry": 0.58, "isotope": "155Gd", "quadrupole_coupling_size_MHz": 425, "highest_NQR_line_MHz": 224}, "Gd3": {"Vzz_1e21_V_per_m2": -13.9, "asymmetry": 0.59, "isotope": "155Gd", "quadrupole_coupling_size_MHz": 428, "highest_NQR_line_MHz": 226}, "Gd4": {"Vzz_1e21_V_per_m2": -13.5, "asymmetry": 0.58, "isotope": "155Gd", "quadrupole_coupling_size_MHz": 415, "highest_NQR_line_MHz": 219}, "Gd5": {"Vzz_1e21_V_per_m2": -13.6, "asymmetry": 0.58, "isotope": "155Gd", "quadrupole_coupling_size_MHz": 418, "highest_NQR_line_MHz": 220}, "Gd6": {"Vzz_1e21_V_per_m2": -14.1, "asymmetry": 0.57, "isotope": "155Gd", "quadrupole_coupling_size_MHz": 434, "highest_NQR_line_MHz": 228}, "Gd7": {"Vzz_1e21_V_per_m2": -14.3, "asymmetry": 0.49, "isotope": "155Gd", "quadrupole_coupling_size_MHz": 441, "highest_NQR_line_MHz": 229}, "Y1": {"Vzz_1e21_V_per_m2": -6.26, "asymmetry": 0.53}, "Y2": {"Vzz_1e21_V_per_m2": 11.9, "asymmetry": 0.05}, "Y3": {"Vzz_1e21_V_per_m2": 12.1, "asymmetry": 0.03}, "O1": {"Vzz_1e21_V_per_m2": 1.44, "asymmetry": 0.44, "Vzz_axis": "at 79° to its shortest bond (to Y)", "isotope": "17O", "quadrupole_coupling_size_MHz": 0.891, "highest_NQR_line_MHz": 0.258}, "O2": {"Vzz_1e21_V_per_m2": 1.4, "asymmetry": 0.42, "Vzz_axis": "at 79° to its shortest bond (to Gd)", "isotope": "17O", "quadrupole_coupling_size_MHz": 0.868, "highest_NQR_line_MHz": 0.252}, "O3": {"Vzz_1e21_V_per_m2": 1.36, "asymmetry": 0.44, "Vzz_axis": "at 49° to its shortest bond (to Y)", "isotope": "17O", "quadrupole_coupling_size_MHz": 0.843, "highest_NQR_line_MHz": 0.244}, "O4": {"Vzz_1e21_V_per_m2": 1.38, "asymmetry": 0.46, "Vzz_axis": "at 49° to its shortest bond (to Y)", "isotope": "17O", "quadrupole_coupling_size_MHz": 0.852, "highest_NQR_line_MHz": 0.246}, "O5": {"Vzz_1e21_V_per_m2": 1.46, "asymmetry": 0.43, "Vzz_axis": "at 32° to its shortest bond (to Y)", "isotope": "17O", "quadrupole_coupling_size_MHz": 0.902, "highest_NQR_line_MHz": 0.262}, "O6": {"Vzz_1e21_V_per_m2": 1.37, "asymmetry": 0.42, "Vzz_axis": "at 48° to its shortest bond (to Y)", "isotope": "17O", "quadrupole_coupling_size_MHz": 0.846, "highest_NQR_line_MHz": 0.246}, "O7": {"Vzz_1e21_V_per_m2": 1.4, "asymmetry": 0.44, "Vzz_axis": "at 49° to its shortest bond (to Y)", "isotope": "17O", "quadrupole_coupling_size_MHz": 0.867, "highest_NQR_line_MHz": 0.251}, "O8": {"Vzz_1e21_V_per_m2": 1.44, "asymmetry": 0.34, "Vzz_axis": "at 79° to its shortest bond (to Gd)", "isotope": "17O", "quadrupole_coupling_size_MHz": 0.889, "highest_NQR_line_MHz": 0.261}, "O9": {"Vzz_1e21_V_per_m2": 1.35, "asymmetry": 0.46, "Vzz_axis": "at 49° to its shortest bond (to Y)", "isotope": "17O", "quadrupole_coupling_size_MHz": 0.835, "highest_NQR_line_MHz": 0.241}, "O10": {"Vzz_1e21_V_per_m2": 1.37, "asymmetry": 0.43, "Vzz_axis": "at 78° to its shortest bond (to Gd)", "isotope": "17O", "quadrupole_coupling_size_MHz": 0.848, "highest_NQR_line_MHz": 0.246}, "O11": {"Vzz_1e21_V_per_m2": 1.32, "asymmetry": 0.46, "Vzz_axis": "at 49° to its shortest bond (to Y)", "isotope": "17O", "quadrupole_coupling_size_MHz": 0.819, "highest_NQR_line_MHz": 0.237}, "O12": {"Vzz_1e21_V_per_m2": 1.36, "asymmetry": 0.46, "Vzz_axis": "at 48° to its shortest bond (to Y)", "isotope": "17O", "quadrupole_coupling_size_MHz": 0.845, "highest_NQR_line_MHz": 0.244}}}, "ground_state": {"method": "r²SCAN", "program": "dft", "energy_above_hull_meV_per_atom": 0, "magnetic_order": "ferrimagnetic"}, "notes_on_the_results": {"notes": ["By Löwdin's projections, O1's p orbital along the axis of Vzz holds 1.66 electrons, and the two across it 1.68 each on average; O5's p orbital along the axis of Vzz holds 1.66 electrons, and the two across it 1.68 each on average; O8's p orbital along the axis of Vzz holds 1.65 electrons, and the two across it 1.67 each on average. These counts move charge from anions to cations, so they compare only between sites with like neighbours, and to about 0.03 electron. In our tests an imbalance of under 0.2 electron followed the gradient poorly.", "The gradient at Gd1, Gd2, Gd3, Gd4, Gd5, Gd6 and Gd7 is less sure than the known error says: in our tests on three metals, Gd's was 0.4 to 1.6 times the measured one."]}, "run_times": {"this_property": ["r²SCAN single point with electric field gradients (40 atoms, 72 k-points, spin-polarised): 2.5 min on 16 vCPUs (AMD EPYC).", "r²SCAN single point (40 atoms, 72 k-points, spin-polarised): 3.5 min on 16 vCPUs (AMD EPYC).", "Together these used 97 vCPU-minutes."]}}